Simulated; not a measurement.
{"formula": "KLiNpCl5", "space_group": "C2/c", "property": "refractive index and optical absorption", "method": {"name": "r²SCAN+rVV10 by independent particles, moved to HSE06's gap, without excitons, local fields, phonons or spin–orbit coupling", "program": "dft", "known_error": "We have no test on magnets, and in our tests on 54 other crystals with direct gaps over 1.2 eV, it missed the refractive index measured below the gap by 3% on average."}, "notes": ["Spin–orbit coupling, which is left out, splits a partly filled f shell, and may change the gap and this spectrum markedly.", "The onsets share the error of HSE06's gap. We have no test on such magnets, and in our tests on four magnetic dioxides of actinides HSE06 missed the measured gap by 0.3 eV on average.", "The remaining notes are on the crystal's structure and ground state.", "A partly filled 5f shell has several states in r²SCAN, and a calculation can end in one that is up to 0.1 eV per atom above the lowest, with another gap and another ranking of the magnetic orders.", "The ground state's moments on neptunium are the spins alone, without the orbital moments that spin–orbit coupling brings. The real moments on neptunium, and their order, may be quite different, or they may vanish.", "r²SCAN puts the filled 5f levels of neptunium too high and the empty ones too low, so the real gap may be much wider than r²SCAN's, as it was by 1.5 to 2 eV in our tests of three dioxides.", "With spin–orbit coupling a gap in r²SCAN+rVV10 is usually too narrow, so it needn't be nearer the real one than the gap without.", "r²SCAN+rVV10 can choose the wrong magnetic order, or give one to a crystal that really has none."], "caution": "Some of these results are doubtful; see the notes after them.", "structure": {"cell": {"a": 8.677, "b": 11.95, "c": 9.739, "beta": 112}, "sites": [["K", "4e", 0, 0.3626, 0.25], ["Li", "4e", 0, 0.6861, 0.25], ["Np", "4a", 0, 0, 0], ["Cl", "4e", 0, 0.1048, 0.25], ["Cl", "8f", 0.1289, 0.1998, 0.6285], ["Cl", "8f", 0.1794, 0.432, 0.9435]], "relaxed_in": "r²SCAN+rVV10", "starting_structure": "a calculated one from the Alexandria database"}, "values": {"refractive_index_at_long_wavelengths": 1.64, "electronic_permittivity": 2.7, "refractive_index_at_589_nm": 1.66, "refractive_index_at_589_nm_by_polarisation": {"nearly perpendicular to the ab plane": 1.65, "along b": 1.67, "at 7° from a": 1.67}, "birefringence_at_long_wavelengths": 0.019, "birefringence_at_589_nm": 0.021, "abbe_number": 39, "onset_of_direct_absorption_at_1_per_μm_eV": 3.89, "onset_above_band_gap_eV": 0.24, "onset_of_direct_absorption_at_10_per_μm_eV": 5.23, "direct_absorption_at_589_nm_per_μm": 0, "efficiency_of_an_ideal_solar_cell_0.5_μm_thick_by_direct_absorption_percent": 0.2}, "ground_state": {"method": "r²SCAN+rVV10", "program": "dft", "energy_above_hull_meV_per_atom": 85, "magnetic_order": "ferromagnetic", "kind_of_order_is_decided_in_this_method": false}, "notes_on_the_results": {"notes": ["Every transition is moved up by 1.88 eV, which makes the least direct gap 3.68 eV, as in HSE06. The band gap in HSE06 is 3.65 eV, and without phonons nothing is absorbed between the two.", "The transition across r²SCAN+rVV10's least direct gap, at Γ, is forbidden or nearly so: its Kane energy 2|p|²/m is under 0.01 eV. No transition at that point up to 3.0 eV higher has a mean Kane energy of 1 eV.", "Some polarisation reaches 1 per μm at 3.81 eV, but from 4.36 to 4.58 eV none does, and only at 4.72 eV do they all. The first polarisation lies at 31° from c and the last along b, 90° apart. In between, the strongest absorption falls back to 0.00 per μm, at 4.51 eV.", "Up to 11 eV, the mean ε₂, smoothed by 0.1 eV, has peaks of 0.13 at 4.0 eV, 1.2 at 5.4 eV, 0.48 at 7.0 eV and 3.0 at 9.1 eV.", "The shift exceeds the gap that it corrects, so the strength of the absorption near the edge is uncertain. Where that absorption is strong, the index is uncertain too, even at long wavelengths. In a magnet one shift for all transitions is crude, and those within an ion's own shell, which colour many such crystals, are missing. With Np, spin–orbit coupling could lower the edge by anything from almost nothing to about 1.2 eV, and no value from this spectrum is corrected for that. If p, d or f levels of Np form a band edge, spin–orbit coupling mixes them, which can brighten a weak or forbidden transition, though not one that parity forbids, and can shrink the spread between polarisations. r²SCAN+rVV10 misplaces the f levels of Np, so the transitions from or to them are unreliable.", "A weaker band lies below the main absorption, and the onset at 1 per μm may be either's.", "The remaining notes are on the crystal's structure and ground state.", "The magnetic order is undecided, since the lowest states are too close to rank with confidence."]}, "run_times": {"this_property": ["HSE06 single point with band energies, 2 runs (16 atoms, 18 k-points, bands at 4 k-points, spin-polarised): 6.3 to 7.2 min each on 16 vCPUs (Intel Xeon).", "PBEsol+U single point, 2 runs (16 atoms, 9 k-points, spin-polarised): 20 s to 3.0 min each on 4 vCPUs (Intel Xeon).", "PBEsol+U search for the lowest filling of the orbitals (16 atoms, 9 k-points, spin-polarised, light settings): 3.0 min on 4 vCPUs (Intel Xeon).", "r²SCAN+rVV10 single point with independent-particle optics, 2 runs (16 atoms, 96 k-points, spin-polarised): 9.5 min (1 k-point for the optics, 54 empty bands) and 21 min (107 empty bands, k·p interpolation between the k-points) on 16 vCPUs (Intel Xeon).", "Together these used 12 vCPU-hours."]}}